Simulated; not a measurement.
{"formula": "AgCrTiS4", "space_group": "P2/m", "property": "Bader charges", "method": {"name": "r²SCAN, with Bader's analysis of the density", "program": "our DFT code", "known_error": "In our tests on over 100 crystals, our DFT code's and VASP's mean charges of an element differed by 0.01 e in the median, and by about 0.3 e at most, in perchlorates, where our DFT code's match a calculation with all the electrons."}, "notes": ["A Bader charge is not an oxidation state: in a salt it's usually smaller, and in an alloy it also counts how the atoms share the space.", "Our own script averages the atoms' charges, and gives any maximum of the density on a bond between two like atoms of a non-metal or metalloid to those atoms.", "The remaining notes are on the crystal's structure and ground state.", "r²SCAN can choose the wrong magnetic order, or give one to a crystal that really has none."], "caution": "The crystal's structure or ground state is in some doubt; see the notes after the results.", "structure": {"cell": {"a": 5.958, "b": 3.479, "c": 6.441, "beta": 91.89}, "sites": [["Ag", "1a", 0, 0, 0], ["Cr", "1c", 0, 0, 0.5], ["Ti", "1h", 0.5, 0.5, 0.5], ["S", "2m", 0.3272, 0, 0.2854], ["S", "2n", 0.172, 0.5, 0.713]], "relaxed_in": "r²SCAN", "starting_structure": "a calculated one from the Materials Project"}, "values": {"mean_charges_e": {"Ag": 0.57, "Cr": 1.39, "Ti": 1.87, "S": -0.96}, "mean_basin_volumes_Å3": {"Ag": 18.3, "Cr": 9.4, "Ti": 8.8, "S": 24.2}}, "ground_state": {"method": "r²SCAN", "program": "our DFT code", "energy_above_hull_meV_per_atom": 13, "magnetic_order": "antiferromagnetic"}, "notes_on_the_results": {"notes": ["The remaining notes are on the crystal's structure and ground state.", "Another structure of this formula, one from the Materials Project in space group I2_12_12_1, lies 9 meV per atom below the crystal.", "Calculated moments can open a gap as narrow as this crystal's in one that is really a metal, as r²SCAN's do in TaSe₂, though a real gap may also be wider."]}, "run_times": {"this_property": ["Our DFT code, r²SCAN single point with Bader charges (14 atoms, 160 k-points, spin-polarised): 21 s on 16 vCPUs (AMD EPYC)."]}}